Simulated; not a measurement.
{"formula": "SrIn2O4", "space_group": "Pnma", "property": "phonon spectrum", "method": {"name": "harmonic phonons by finite displacements in r²SCAN", "program": "The DFT code for the forces and phonopy 4.13 for the interpolation, with our own scripts for the force constants and sums", "known_error": "In our tests of r²SCAN on insulators without moments, the highest optical frequency at Γ, without any longitudinal shift, was typically 1.3% from the measured one (91 crystals) and the entropy at 298 K 1.2% (62), with nine in ten within about 6 and 4%, but one soft polar mode was 30% too low."}, "notes": ["The force constants are from frozen waves at 9 distinct wavevectors, on a superlattice that is at least 13 Å across.", "The LO–TO splitting is from Born charges and ε∞ found by perturbation theory with r²SCAN.", "The optical frequencies at Γ are without the shift of the longitudinal modes.", "The sums over the modes are given whether or not the crystal survives to each temperature, and leave out anharmonicity and thermal expansion.", "An instability between the calculated wavevectors could be missed, as could a weak one to a uniform strain.", "The Debye temperature is that of a Debye spectrum with the same mean frequency, and can lie far from the usual one, which rests on the sound waves.", "The dispersion's lines are in the reciprocal axes of the conventional cell, and run from Γ up to the wave that doubles the primitive cell. A point with * is interpolated, which is least sure for the lowest branches, and can make a real mode imaginary. At ζ = 0 the longitudinal modes have their shift for that direction.", "Wavevectors q are in the reciprocal axes of the conventional cell.", "The remaining notes are on the crystal's structure and ground state.", "The gap in r²SCAN is typically 20 to 30% too narrow, by our tests."], "structure": {"cell": {"a": 9.85, "b": 3.276, "c": 11.531}, "sites": [["Sr", "4c", 0.2442, 0.25, 0.1526], ["In", "4c", 0.0695, 0.25, 0.3887], ["In", "4c", 0.0812, 0.25, 0.8939], ["O", "4c", 0.0805, 0.25, 0.5745], ["O", "4c", 0.2933, 0.25, 0.8334], ["O", "4c", 0.3792, 0.25, 0.5211], ["O", "4c", 0.4773, 0.25, 0.2828]], "relaxed_in": "r²SCAN", "starting_structure": "a measured one from the Crystallography Open Database"}, "values": {"has_imaginary_modes": false, "highest_frequency_cm-1": 607, "optical_frequencies_at_gamma_cm-1": [71, 81, 82, 84, 87, 90, 95, 99, 104, 104, 106, 106, 112, 115, 118, 119, 121, 124, 128, 142, 154, 157, 160, 177, 181, 188, 192, 203, 204, 211, 215, 221, 229, 235, 240, 249, 259, 298, 298, 302, 310, 313, 315, 316, 322, 322, 330, 332, 333, 338, 346, 347, 353, 354, 376, 376, 384, 385, 397, 404, 410, 413, 414, 423, 427, 428, 433, 437, 470, 476, 482, 497, 527, 529, 537, 549, 552, 582, 583, 597, 604], "highest_longitudinal_frequency_at_gamma_cm-1": 607, "frequencies_at_zone_boundary_cm-1": {"q = (0, 0, 1/2)": [45, 45, 45, 45, 85, 85, 87, 87, 101, 101, 101, 101, 103, 103, 104, 104, 110, 110, 112, 112, 122, 122, 148, 148, 163, 163, 182, 182, 192, 192, 204, 204, 218, 218, 222, 222, 240, 240, 251, 251, 298, 298, 308, 308, 315, 315, 322, 322, 332, 332, 332, 332, 353, 353, 356, 356, 375, 375, 376, 376, 389, 389, 410, 410, 416, 416, 423, 423, 433, 433, 473, 473, 487, 487, 528, 528, 541, 541, 553, 553, 590, 590, 606, 606], "q = (1/2, 0, 0)": [49, 49, 53, 53, 83, 83, 91, 91, 95, 95, 96, 96, 102, 102, 106, 106, 114, 114, 122, 122, 125, 125, 148, 148, 160, 160, 174, 174, 183, 183, 210, 210, 212, 212, 228, 228, 237, 237, 260, 260, 300, 300, 311, 311, 312, 312, 323, 323, 326, 326, 331, 331, 344, 344, 350, 350, 380, 380, 382, 382, 404, 404, 411, 411, 413, 413, 425, 425, 446, 446, 458, 458, 491, 491, 525, 525, 547, 547, 552, 552, 582, 582, 601, 601], "q = (1/2, 0, 1/2)": [63, 63, 65, 65, 66, 66, 70, 70, 103, 103, 104, 104, 115, 115, 115, 115, 119, 119, 121, 121, 122, 122, 138, 138, 147, 147, 156, 156, 201, 201, 207, 207, 217, 217, 231, 231, 237, 237, 251, 251, 300, 300, 312, 312, 318, 318, 319, 319, 327, 327, 328, 328, 349, 349, 358, 358, 374, 374, 382, 382, 403, 403, 405, 405, 417, 417, 423, 423, 449, 449, 458, 458, 491, 491, 525, 525, 545, 545, 551, 551, 594, 594, 596, 596], "q = (0, 1/2, 1/2)": [107, 107, 109, 109, 114, 114, 114, 114, 136, 136, 139, 139, 142, 142, 145, 145, 152, 152, 156, 156, 169, 169, 171, 171, 193, 193, 208, 208, 222, 222, 226, 226, 239, 239, 242, 242, 245, 245, 247, 247, 283, 283, 284, 284, 331, 331, 335, 335, 351, 351, 356, 356, 371, 371, 373, 373, 384, 384, 393, 393, 417, 417, 420, 420, 456, 456, 462, 462, 472, 472, 479, 479, 492, 492, 500, 500, 524, 524, 537, 537, 546, 546, 551, 551], "q = (0, 1/2, 0)": [108, 108, 108, 108, 114, 114, 115, 115, 134, 134, 134, 134, 143, 143, 146, 146, 153, 153, 157, 157, 172, 172, 174, 174, 193, 193, 207, 207, 218, 218, 229, 229, 237, 237, 240, 240, 245, 245, 248, 248, 283, 283, 285, 285, 329, 329, 337, 337, 346, 346, 348, 348, 372, 372, 375, 375, 392, 392, 398, 398, 418, 418, 429, 429, 443, 443, 453, 453, 471, 471, 481, 481, 493, 493, 509, 509, 522, 522, 535, 535, 546, 546, 551, 551], "q = (1/2, 1/2, 1/2)": [108, 108, 108, 108, 112, 112, 112, 112, 140, 140, 140, 140, 146, 146, 146, 146, 152, 152, 152, 152, 170, 170, 170, 170, 199, 199, 199, 199, 222, 222, 222, 222, 242, 242, 242, 242, 245, 245, 245, 245, 287, 287, 287, 287, 324, 324, 324, 324, 353, 353, 353, 353, 371, 371, 371, 371, 394, 394, 394, 394, 430, 430, 430, 430, 446, 446, 446, 446, 477, 477, 477, 477, 495, 495, 495, 495, 532, 532, 532, 532, 548, 548, 548, 548], "q = (1/2, 1/2, 0)": [109, 109, 109, 109, 113, 113, 113, 113, 132, 132, 132, 132, 146, 146, 146, 146, 157, 157, 157, 157, 174, 174, 174, 174, 196, 196, 196, 196, 223, 223, 223, 223, 242, 242, 242, 242, 246, 246, 246, 246, 287, 287, 287, 287, 323, 323, 323, 323, 346, 346, 346, 346, 375, 375, 375, 375, 401, 401, 401, 401, 433, 433, 433, 433, 439, 439, 439, 439, 471, 471, 471, 471, 502, 502, 502, 502, 530, 530, 530, 530, 548, 548, 548, 548]}, "dispersion_cm-1": {"(ζ, 0, 0)": {"ζ = 0": [0, 0, 0, 71, 81, 82, 84, 88, 90, 95, 99, 104, 105, 106, 106, 112, 115, 118, 119, 121, 124, 128, 142, 154, 157, 160, 177, 188, 192, 194, 203, 203, 211, 215, 221, 229, 235, 249, 259, 261, 298, 298, 303, 310, 313, 315, 316, 322, 322, 330, 333, 338, 346, 347, 353, 354, 376, 376, 384, 385, 390, 404, 410, 413, 414, 421, 423, 427, 428, 433, 470, 476, 481, 497, 527, 529, 537, 549, 551, 555, 582, 583, 597, 604], "ζ = 1/4*": [25, 27, 48, 68, 75, 78, 86, 88, 90, 92, 101, 102, 104, 105, 109, 110, 115, 118, 120, 123, 125, 133, 137, 142, 160, 168, 173, 173, 192, 193, 202, 208, 212, 213, 227, 229, 232, 249, 254, 262, 299, 299, 310, 310, 313, 314, 314, 323, 325, 329, 329, 336, 345, 348, 349, 352, 377, 382, 382, 384, 396, 399, 411, 414, 414, 417, 424, 426, 436, 438, 466, 467, 486, 495, 525, 528, 541, 550, 550, 554, 582, 583, 598, 603], "ζ = 1/2": [49, 49, 53, 53, 83, 83, 91, 91, 95, 95, 96, 96, 102, 102, 106, 106, 114, 114, 122, 122, 125, 125, 148, 148, 160, 160, 174, 174, 183, 183, 210, 210, 212, 212, 228, 228, 237, 237, 260, 260, 300, 300, 311, 311, 312, 312, 323, 323, 326, 326, 331, 331, 344, 344, 350, 350, 380, 380, 382, 382, 404, 404, 411, 411, 413, 413, 425, 425, 446, 446, 458, 458, 491, 491, 525, 525, 547, 547, 552, 552, 582, 582, 601, 601]}, "(0, ζ, 0)": {"ζ = 0": [0, 0, 0, 71, 81, 82, 84, 87, 90, 95, 99, 104, 104, 106, 106, 112, 116, 118, 119, 121, 124, 128, 142, 154, 157, 160, 177, 181, 188, 192, 203, 203, 211, 215, 221, 229, 235, 240, 249, 259, 298, 299, 302, 310, 313, 315, 322, 322, 329, 332, 333, 338, 346, 347, 353, 354, 376, 376, 384, 385, 397, 404, 404, 410, 413, 423, 427, 428, 433, 437, 470, 476, 482, 497, 527, 529, 537, 549, 552, 559, 582, 583, 597, 604], "ζ = 1/4*": [73, 77, 94, 97, 101, 109, 109, 115, 117, 117, 127, 128, 133, 137, 141, 143, 148, 152, 155, 158, 162, 166, 172, 174, 181, 184, 186, 186, 191, 192, 200, 200, 201, 212, 213, 221, 228, 231, 240, 241, 290, 297, 299, 303, 317, 321, 336, 344, 345, 352, 353, 356, 358, 366, 367, 376, 391, 391, 393, 393, 411, 412, 419, 421, 423, 441, 441, 450, 457, 460, 462, 472, 482, 488, 517, 517, 533, 537, 537, 548, 564, 564, 574, 576], "ζ = 1/2": [108, 108, 108, 108, 114, 114, 115, 115, 134, 134, 134, 134, 143, 143, 146, 146, 153, 153, 157, 157, 172, 172, 174, 174, 193, 193, 207, 207, 218, 218, 229, 229, 237, 237, 240, 240, 245, 245, 248, 248, 283, 283, 285, 285, 329, 329, 337, 337, 346, 346, 348, 348, 372, 372, 375, 375, 392, 392, 398, 398, 418, 418, 429, 429, 443, 443, 453, 453, 471, 471, 481, 481, 493, 493, 509, 509, 522, 522, 535, 535, 546, 546, 551, 551]}, "(0, 0, ζ)": {"ζ = 0": [0, 0, 0, 71, 81, 82, 84, 87, 90, 95, 99, 104, 104, 106, 106, 112, 115, 118, 119, 121, 124, 128, 142, 154, 159, 160, 181, 186, 188, 192, 203, 203, 211, 215, 221, 229, 235, 240, 249, 259, 298, 298, 302, 313, 315, 316, 322, 322, 330, 332, 332, 338, 346, 347, 353, 354, 376, 376, 383, 384, 385, 397, 407, 410, 413, 414, 423, 427, 428, 437, 470, 476, 482, 491, 527, 529, 534, 549, 552, 553, 582, 597, 604, 607], "ζ = 1/4*": [23, 23, 43, 63, 65, 83, 92, 92, 96, 97, 100, 100, 103, 106, 107, 109, 113, 113, 119, 120, 124, 127, 135, 145, 167, 170, 175, 181, 191, 196, 200, 206, 214, 217, 222, 226, 235, 244, 246, 257, 298, 298, 304, 312, 315, 316, 322, 322, 330, 332, 332, 335, 349, 350, 354, 356, 374, 376, 379, 382, 387, 394, 408, 412, 413, 416, 423, 426, 429, 436, 471, 475, 484, 490, 527, 529, 536, 545, 553, 553, 585, 595, 605, 607], "ζ = 1/2": [45, 45, 45, 45, 85, 85, 87, 87, 101, 101, 101, 101, 103, 103, 104, 104, 110, 110, 112, 112, 122, 122, 148, 148, 163, 163, 182, 182, 192, 192, 204, 204, 218, 218, 222, 222, 240, 240, 251, 251, 298, 298, 308, 308, 315, 315, 322, 322, 332, 332, 332, 332, 353, 353, 356, 356, 375, 375, 376, 376, 389, 389, 410, 410, 416, 416, 423, 423, 433, 433, 473, 473, 487, 487, 528, 528, 541, 541, 553, 553, 590, 590, 606, 606]}}, "density_of_states": {"bin_width_cm-1": 40, "percent_of_modes": [0, 2, 11, 12, 9, 10, 3, 6, 10, 8, 8, 7, 4, 7, 3, 0]}, "mean_frequency_cm-1": 297, "mean_frequency_by_element_cm-1": {"Sr": 152, "In": 174, "O": 395}, "debye_temperature_of_the_mean_frequency_K": 570, "widest_gap_cm-1": 21, "branch_groups": [{"branches": 40, "range_cm-1": [0, 262], "kinetic_energy_percent": {"In": 55, "Sr": 30, "O": 15}}, {"branches": 44, "range_cm-1": [283, 607], "kinetic_energy_percent": {"O": 95}}], "zero_point_energy_meV_per_atom": 55.3, "vibrational_free_energy_meV_per_atom": {"50 K": 55, "100 K": 53, "200 K": 43, "298 K": 24, "600 K": -72, "1000 K": -257}, "vibrational_entropy_J_per_K_mol_atoms": {"50 K": 1.3, "100 K": 5.5, "200 K": 14.6, "298 K": 22.2, "600 K": 37.8, "1000 K": 50.2}, "isochoric_heat_capacity_J_per_K_mol_atoms": {"50 K": 3.3, "100 K": 9.2, "200 K": 17.0, "298 K": 20.6, "600 K": 23.7, "1000 K": 24.5}, "isochoric_specific_heat_at_298_K_J_per_g_K": 0.378, "mean_on_site_force_constant_N_per_m": {"Sr": 134, "In": 253, "O": 159}, "rms_displacement_along_one_axis_at_298_K_Å": {"Sr": 0.073, "In": 0.063, "O": 0.076}, "rms_displacement_along_one_axis_at_0_K_Å": {"Sr": 0.038, "In": 0.032, "O": 0.055}, "rms_displacement_by_axis_at_298_K_Å": {"Sr": {"a": 0.074, "b": 0.069, "c": 0.077}, "In": {"a": 0.066, "b": 0.061, "c": 0.062}, "O": {"a": 0.079, "b": 0.073, "c": 0.077}}}, "ground_state": {"method": "r²SCAN", "program": "dft", "energy_above_hull_meV_per_atom": 0, "magnetic_order": "none"}, "notes_on_the_results": {"notes": ["The zone's boundary is listed only where a wave doubles the cell. The softest mode there has 61% of its kinetic energy on In, 24% on Sr and 15% on O, and moves the atoms mostly along a."]}, "run_times": {"this_property": ["r²SCAN single point (28 atoms, 48 k-points): 26 s on 4 vCPUs (AMD EPYC).", "r²SCAN single point, 156 runs: from 10 s (28 atoms, 48 k-points) to 1.9 min (112 atoms, 12 k-points) on 16 vCPUs (AMD EPYC), summing to 97 min.", "r²SCAN DFPT permittivity and Born charges with their ground state (28 atoms, 48 k-points, further k-points of its own for the field's response): 88 s on 16 vCPUs (AMD EPYC).", "phonopy, phonon spectrum and thermal properties from given force constants (28 atoms): 4 s on 4 vCPUs (AMD EPYC).", "phonopy, phonon density of states from given force constants (28 atoms): 2 s on 4 vCPUs (AMD EPYC).", "phonopy, phonon dispersion from given force constants (28 atoms): 2 s on 4 vCPUs (AMD EPYC).", "Together these used 26 vCPU-hours."]}}